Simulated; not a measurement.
{"formula": "K2CrHf2Se6", "space_group": "C2/m", "property": "refractive index and optical absorption", "method": {"name": "r²SCAN+rVV10 by independent particles, moved to HSE06's gap, without excitons, local fields, phonons or spin–orbit coupling", "program": "dft", "known_error": "We have no test on magnets, and in our tests on 54 other crystals with direct gaps over 1.2 eV, it missed the refractive index measured below the gap by 3% on average."}, "notes": ["HSE06 can open a false gap in a magnetic chalcogenide, pnictide or intermetallic compound of V, Cr, Fe, Co or Ni that is really a metal, or make a real gap far too wide: in one of our tests three times the measured one.", "The onsets share the error of HSE06's gap. In our tests on 44 magnetic insulators of 3d metals, HSE06 missed the measured gap, mostly an edge of absorption, by 0.7 eV on average, and was usually too wide.", "The remaining notes are on the crystal's structure and ground state.", "Without a U, the gap in r²SCAN+rVV10 of a compound with moments on an open d shell can be several times too narrow.", "r²SCAN+rVV10 can choose the wrong magnetic order, or give one to a crystal that really has none.", "r²SCAN puts the magnetic metals Cr, Fe and Co too low in energy beside many of their compounds, so this crystal's energy above the hull may be too high."], "caution": "Some of these results are doubtful; see the notes after them.", "structure": {"cell": {"a": 6.616, "b": 11.56, "c": 8.02, "beta": 105.7}, "sites": [["K", "4g", 0, 0.1621, 0], ["Cr", "2c", 0, 0, 0.5], ["Hf", "4h", 0, 0.3288, 0.5], ["Se", "4i", 0.2661, 0, 0.3132], ["Se", "8j", 0.2396, 0.1672, 0.6988]], "relaxed_in": "r²SCAN+rVV10", "starting_structure": "a calculated one from the Alexandria database"}, "values": {"refractive_index_at_long_wavelengths": 2.66, "electronic_permittivity": 7.13, "refractive_index_at_589_nm": 1.95, "refractive_index_at_589_nm_by_polarisation": {"along a": 0.77, "perpendicular to the ab plane": 2.41, "along b": 2.66}, "birefringence_at_long_wavelengths": 0.708, "birefringence_at_589_nm": 1.883, "abbe_number": null, "onset_of_direct_absorption_at_1_per_μm_eV": 1.38, "onset_above_band_gap_eV": 0.12, "onset_of_direct_absorption_at_10_per_μm_eV": 1.54, "direct_absorption_at_589_nm_per_μm": 9.9, "efficiency_of_an_ideal_solar_cell_0.5_μm_thick_by_direct_absorption_percent": 28.2}, "ground_state": {"method": "r²SCAN+rVV10", "program": "dft", "energy_above_hull_meV_per_atom": 3, "magnetic_order": "antiferromagnetic"}, "notes_on_the_results": {"notes": ["Every transition is moved up by 0.94 eV, which makes the least direct gap 1.34 eV, as in HSE06. The band gap in HSE06 is 1.27 eV, and without phonons nothing is absorbed between the two.", "The transition across r²SCAN+rVV10's least direct gap is forbidden or nearly so: its Kane energy 2|p|²/m is under 0.01 eV. The first transition at that point whose mean Kane energy is 1 eV or more lies 1.64 eV higher.", "The polarisations' onsets lie close together: their spread, from where one reaches 1 per μm to where all do, is 0.04 eV.", "Up to 8 eV, the mean ε₂, smoothed by 0.1 eV, has peaks of 5.1 at 1.7 eV, 7.7 at 4.0 eV and 6.6 at 6.8 eV.", "Light of 589 nm lies above the direct gap, so the index there is the real part of a complex one, which we haven't tested and which can change fast with the wavelength. The mean index rises by 0.0731 from 656 to 486 nm, for an Abbe number of 13.0, which doesn't count, since the crystal absorbs at or near those wavelengths.", "The mean indices, the absorption, its onsets and the efficiency are from n and k averaged over the three principal polarisations, whose permittivities are the eigenvalues of the complex tensor. The electronic permittivity is the mean of those eigenvalues in the static limit, and so needn't be the mean index squared. At 589 nm the three polarisations have indices of 0.77, 2.41 and 2.66, and coefficients 4πk/λ of 23, 0.45 and 6.1 per μm. Where the polarisations differ much, a real film or powder can be far from their mean, depending on its grains' size and orientation. Strong transitions at lower photon energies push at least one polarisation's ε₁ near or below zero there. Local fields and those transitions' lifetimes would move and weaken that resonance, so the values at this wavelength are only rough.", "Sunlight (AM1.5G) offers 36.7 mA/cm² above the band gap of 1.27 eV, of which a film 500 nm thick on a mirror, with no reflection at its front, absorbs 31.6 by direct transitions. With only the radiative loss of a perfect absorber with that gap, a film's efficiency would be 28.2%. That is as uncertain as the absorption near the edge.", "The shift exceeds the gap that it corrects, so the strength of the absorption near the edge is uncertain. Where that absorption is strong, the index is uncertain too, even at long wavelengths. In a magnet one shift for all transitions is crude, and those within an ion's own shell, which colour many such crystals, are missing."]}, "run_times": {"this_property": ["HSE06 single point with band energies (22 atoms, 18 k-points, bands at 6 k-points, spin-polarised): 90 s on 32 vCPUs (Intel Xeon).", "r²SCAN+rVV10 single point with independent-particle optics (22 atoms, 80 k-points, 20-point k-mesh for the optics, 316 bands, k·p interpolation between the k-points, spin-polarised): 2.3 min on 16 vCPUs (Intel Xeon).", "r²SCAN+rVV10 single point with independent-particle optics (22 atoms, 80 k-points, 1 k-point for the optics, 58 empty bands, spin-polarised): 56 s on 16 vCPUs (AMD EPYC).", "Together these used 99 vCPU-minutes."]}}